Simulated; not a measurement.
{"formula": "Co2Rh3Pt4", "space_group": "C2/m", "property": "relaxed structure and formation energy", "method": {"name": "r²SCAN", "program": "dft", "known_error": "On magnetic metals in our tests, it missed measured formation enthalpies by 0.08 eV per atom and volumes by 2% on average. Its competing phases and elements may have used any of our builds. Put on one zero, their energies agreed within 0.13 meV per atom in nine of ten, but about one magnetic run in fifty ended in another state."}, "notes": ["A learned potential took the relaxation's first steps, and DFT finished it. No distortion of lower symmetry was looked for, except any that an order of spins or orbitals brings, so the crystal may be unstable against one.", "The values with spin–orbit coupling rest on a further run, with no atom moved and the spins started along c. All the others leave it out.", "The hull is built from a list of measured and predicted phases of these elements, in the same method. Most of those were relaxed by a learned potential and then loosely by DFT, which in a few left the potential's cell as it was.", "In our tests the cohesive energies of 22 transition metals missed by 0.4 eV per atom on average, and a compound carries its elements' errors in proportion.", "The states at the Fermi level are averaged over about 0.1 eV.", "A label such as Rh1 counts that element's sites, in the structure's order.", "The formation energy is relative to ferromagnetic fcc Co (lower in r²SCAN than its usual form), fcc Rh and fcc Pt.", "Our list of phases has no other structure of this formula, so none was compared.", "r²SCAN puts the magnetic metals Cr, Fe and Co too low in energy beside many of their compounds, so one that has been made can seem unstable, most of all where that element is among its competing phases. In our tests, the formation energies of CoSb, Co₂P, Zr₂Co, HfCo₂, FeGe, FeSi and Cr₃Si lay about 0.1 to 0.2 eV per atom above measured ones, but those of Pt's alloys with Cr or Fe (CrPt₃, FePt, FePt₃ and Fe₃Pt) lay about as far below.", "The magnetic orders were compared without spin–orbit coupling, which is strong on Rh, and can change which is lowest.", "r²SCAN can give a metal moments that are too large, or that the real one lacks, and can choose the wrong order."], "structure": {"cell": {"a": 8.624, "b": 3.855, "c": 8.114, "beta": 109.78}, "sites": [["Co", "4i", 0.3337, 0, 0.7737], ["Rh", "2a", 0, 0, 0], ["Rh", "4i", 0.3283, 0, 0.4464], ["Pt", "4i", 0.0024, 0, 0.6694], ["Pt", "4i", 0.334, 0, 0.1091]], "relaxed_in": "r²SCAN", "before_relaxation": {"source": "a calculated one from the Alexandria database", "space_group": "C2/m", "cell": {"a": 8.61, "b": 3.845, "c": 8.183, "beta": 108.38}, "sites": [["Co", "4i", 0.3314, 0, 0.7737], ["Rh", "2a", 0, 0, 0], ["Rh", "4i", 0.3309, 0, 0.4484], ["Pt", "4i", 0.0005, 0, 0.6709], ["Pt", "4i", 0.3326, 0, 0.11]]}}, "values": {"formation_energy_eV_per_atom": -0.066, "energy_above_hull_meV_per_atom": 35, "cohesive_energy_eV_per_atom": 5.45, "band_gap_eV": 0.0, "states_at_fermi_level_per_eV_per_atom": 0.89, "unenhanced_sommerfeld_coefficient_mJ_per_K2_per_mol_of_atoms": 2.1, "density_g_per_cm3": 15.79, "volume_Å3_per_atom": 14.1, "magnetic_order": "ferromagnetic", "kind_of_order_is_decided_in_this_method": true, "net_moment_μB_per_formula_unit": 8.51, "formation_energy_with_spin_orbit_eV_per_atom": -0.062, "band_gap_with_spin_orbit_eV": 0.0, "states_at_fermi_level_with_spin_orbit_per_eV_per_atom": 0.94, "dimensions_of_bonding": 3, "is_polar": false, "nearest_neighbours_Å": {"Co–Rh": 2.64, "Rh–Pt": 2.68, "Pt–Pt": 2.69}, "neighbours": {"Co": "5 Rh (1 at 2.64, 2 at 2.68 and 2 at 2.71 Å) and 7 Pt at 2.69 to 2.76 Å [cuboctahedron]", "Rh1": "8 Pt (2 at 2.69, 2 at 2.71 and 4 at 2.72 Å) and 4 Co at 2.71 Å [cuboctahedron]", "Rh2": "3 Co (1 at 2.64 and 2 at 2.68 Å), 3 Rh (2 at 2.66 and 1 at 2.79 Å) and 6 Pt at 2.68 to 2.77 Å [cuboctahedron]", "Pt1": "6 Rh at 2.68 to 2.77 Å, 3 Pt (2 at 2.69 and 1 at 2.74 Å) and 3 Co (1 at 2.69 and 2 at 2.72 Å) [cuboctahedron]", "Pt2": "4 Pt at 2.69 Å, 4 Co (1 at 2.70, 1 at 2.72 and 2 at 2.76 Å) and 4 Rh (1 at 2.71, 2 at 2.72 and 1 at 2.75 Å) [cuboctahedron]"}, "shortest_distances_of_other_pairs_Å": {"Co–Co": 3.82}, "lowest_mixture_of_other_formulas": [{"formula": "CoPt2", "space_group": "I4/mmm", "share_of_atoms": 0.667, "formation_energy_eV_per_atom": -0.152, "structure_is_from": "Alexandria"}, {"formula": "Rh", "share_of_atoms": 0.333}], "energy_above_that_mixture_meV_per_atom": 35}, "run_times": {"relaxation_and_ground_state": ["The learned potential PET-OMat, first guess at the structure, which DFT may not use (9 atoms): 9 s on 4 vCPUs (AMD EPYC).", "r²SCAN single point, 2 runs (9 atoms): 14 s (72 k-points, spin-polarised) and 18 s (384 k-points, light settings) on 4 vCPUs (AMD EPYC).", "r²SCAN single point, 32 runs (spin-polarised): from 12 s (9 atoms, 384 k-points, light settings) to 1.9 min (18 atoms, 192 k-points, light settings) on 16 vCPUs (AMD EPYC), summing to 16 min.", "r²SCAN relaxation, 4 runs (spin-polarised): from 35 s to 47 s (both of those: 9 atoms, 300 k-points, 6 steps) on 16 vCPUs (AMD EPYC), summing to 2.6 min.", "r²SCAN single point with band energies (9 atoms, 675 k-points, bands at 482 k-points, spin-polarised): 66 s on 16 vCPUs (AMD EPYC).", "r²SCAN single point with density of states (9 atoms, 144 k-points, 1,152-point k-mesh for the density of states, spin-polarised): 19 s on 16 vCPUs (AMD EPYC).", "r²SCAN+SOC single point with density of states (9 atoms, 144 k-points, 1,152-point k-mesh for the density of states): 69 s on 16 vCPUs (AMD EPYC).", "Together these used 5.7 vCPU-hours."]}}